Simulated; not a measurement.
{"formula": "Mg8Rh2Zn", "space_group": "C2/m", "property": "relaxed structure and formation energy", "method": {"name": "r²SCAN", "program": "dft", "known_error": "On alloys and other crystals with few anions or none in our tests, it missed measured formation enthalpies by 0.05 eV per atom and volumes by 1.5% on average. Its competing phases and elements may have used any of our builds. Put on one zero, their energies agreed within 0.13 meV per atom in nine of ten, but about one magnetic run in fifty ended in another state."}, "notes": ["A learned potential took the relaxation's first steps, and DFT finished it. No distortion of lower symmetry was looked for, except any that an order of spins or orbitals brings, so the crystal may be unstable against one.", "The hull is built from a list of measured and predicted phases of these elements, in the same method. Most of those were relaxed by a learned potential and then loosely by DFT, which in a few left the potential's cell as it was.", "In our tests the cohesive energies of 22 transition metals missed by 0.4 eV per atom on average, and a compound carries its elements' errors in proportion.", "The states at the Fermi level are averaged over about 0.1 eV.", "A label such as Mg1 counts that element's sites, in the structure's order.", "The formation energy is relative to hcp Mg, fcc Rh and hcp Zn.", "Our list of phases has no other structure of this formula, so none was compared."], "values": {"formation_energy_eV_per_atom": -0.261, "energy_above_hull_meV_per_atom": 41, "cohesive_energy_eV_per_atom": 2.63, "band_gap_eV": 0.0, "states_at_fermi_level_per_eV_per_atom": 0.28, "unenhanced_sommerfeld_coefficient_mJ_per_K2_per_mol_of_atoms": 0.66, "density_g_per_cm3": 3.86, "volume_Å3_per_atom": 18.21, "magnetic_order": "none", "dimensions_of_bonding": 3, "is_polar": false, "nearest_neighbours_Å": {"Mg–Rh": 2.66, "Mg–Zn": 2.8}, "neighbours": {"Mg1": "3 Rh (2 at 2.66 and 1 at 2.87 Å), 1 Zn at 2.91 Å and 8 Mg at 2.91 to 3.39 Å", "Mg2": "3 Rh (1 at 2.70 and 2 at 3.01 Å), 1 Zn at 2.80 Å and 8 Mg at 2.85 to 3.11 Å [distorted cuboctahedron]", "Mg3": "3 Rh (1 at 2.69 and 2 at 2.79 Å), 8 Mg at 2.85 to 3.16 Å and 2 Zn at 3.18 Å", "Mg4": "1 Rh at 2.71 Å, 9 Mg at 2.92 to 3.39 Å and 2 Zn at 3.05 Å", "Rh": "10 Mg at 2.66 to 3.01 Å", "Zn": "12 Mg at 2.80 to 3.18 Å [cuboctahedron]"}, "shortest_distances_of_other_pairs_Å": {"Rh–Rh": 3.57, "Rh–Zn": 3.93}, "lowest_mixture_of_other_formulas": [{"formula": "Mg44Rh7", "space_group": "F-43m", "share_of_atoms": 0.618, "formation_energy_eV_per_atom": -0.228, "structure_is_from": "the Materials Project"}, {"formula": "Mg2RhZn", "space_group": "Cmcm", "share_of_atoms": 0.364, "formation_energy_eV_per_atom": -0.423, "structure_is_from": "OQMD"}, {"formula": "Mg2Rh", "space_group": "I4/mmm", "share_of_atoms": 0.018, "formation_energy_eV_per_atom": -0.429, "structure_is_from": "the Materials Project"}], "energy_above_that_mixture_meV_per_atom": 41}, "structure": {"cell": {"a": 14.399, "b": 4.445, "c": 6.792, "beta": 112.82}, "sites": [["Mg", "4i", 0.1187, 0, 0.4571], ["Mg", "4i", 0.1776, 0, 0.9229], ["Mg", "4i", 0.3358, 0, 0.7683], ["Mg", "4i", 0.462, 0, 0.2673], ["Rh", "4i", 0.2915, 0, 0.3455], ["Zn", "2a", 0, 0, 0]], "relaxed_in": "r²SCAN", "before_relaxation": {"source": "a calculated one from the Alexandria database", "space_group": "C2/m", "cell": {"a": 14.626, "b": 4.45, "c": 6.788, "beta": 112.02}, "sites": [["Mg", "4i", 0.1188, 0, 0.456], ["Mg", "4i", 0.1768, 0, 0.9218], ["Mg", "4i", 0.3335, 0, 0.7662], ["Mg", "4i", 0.4638, 0, 0.2653], ["Rh", "4i", 0.293, 0, 0.341], ["Zn", "2a", 0, 0, 0]]}}, "notes_on_the_results": {"notes": ["No lower state came from starting with parallel or opposed spins."]}, "run_times": {"relaxation_and_ground_state": ["The learned potential PET-MAD, first guess at the structure, which DFT may not use (11 atoms): 12 s on 4 vCPUs (AMD EPYC).", "r²SCAN single point, 4 runs (11 atoms): from 10 s (160 k-points, light settings) to 13 s (200 k-points, light settings) on 4 vCPUs (AMD EPYC), summing to 47 s.", "r²SCAN single point, 8 runs: from 8 s (11 atoms, 160 k-points, spin-polarised, light settings) to 21 s (22 atoms, 96 k-points, spin-polarised, light settings) on 16 vCPUs (AMD EPYC), summing to 97 s.", "r²SCAN relaxation, 2 runs (11 atoms): 14 s (192 k-points, 6 steps) and 14 s (432 k-points, 4 steps) on 16 vCPUs (AMD EPYC).", "r²SCAN single point with band energies (11 atoms, 243 k-points, bands at 282 k-points): 11 s on 16 vCPUs (AMD EPYC).", "Together these used 40 vCPU-minutes."]}}